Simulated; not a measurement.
{"formula": "IrPdB", "space_group": "Fdd2", "property": "plasma frequency and Fermi velocity", "method": {"name": "r²SCAN", "program": "The DFT code and BoltzTraP2 26.3.1", "known_error": "In our tests on 28 metals, its plasma frequencies missed the measured ones by 13% in the median and were mostly too high, most of all in the magnets Fe and FeSn, at 1.7 and 2.6 times the measured."}, "notes": ["BoltzTraP2 interpolated the bands from 619 irreducible k-points. The sums over the Fermi surface are at 300 K, without spin–orbit coupling. The plasma frequency is Drude's, unscreened. All electrons are taken to have one mean free path λ, which isn't calculated. Correlations that make electrons heavier are left out."], "structure": {"cell": {"a": 8.793, "b": 10.174, "c": 6.645}, "sites": [["Ir", "16b", 0.0121, 0.1328, 0], ["Pd", "16b", 0.0878, 0.1148, 0.5909], ["B", "16b", 0.0604, 0.236, 0.2679]], "relaxed_in": "r²SCAN", "starting_structure": "a measured one from the Crystallography Open Database"}, "values": {"plasma_frequency_eV": 3.34, "rms_fermi_velocity_1e5_m_per_s": 3.61, "resistivity_times_mean_free_path_1e-16_ohm_m2": 16.9, "lowest_plasma_frequency_eV": 2.72, "highest_plasma_frequency_eV": 3.67, "resistivity_times_mean_free_path_along_best_axis_1e-16_ohm_m2": 14.3, "resistivity_times_mean_free_path_along_worst_axis_1e-16_ohm_m2": 25.5}, "ground_state": {"method": "r²SCAN", "program": "dft", "energy_above_hull_meV_per_atom": 0, "magnetic_order": "none"}, "notes_on_the_results": {"notes": ["The plasma frequency is 3.67 eV along a, 3.53 along c and 2.72 along b, with a root mean square of 3.34.", "The resistivity times λ is 14.3 × 10⁻¹⁶ Ω m² along c, 14.7 along a and 25.5 along b, with a harmonic mean of 16.9."]}, "run_times": {"this_property": ["r²SCAN single point with band energies, 5 runs (12 atoms, 7×7×7 k-mesh): from 11 s (bands at 106 k-points) to 28 s (bands at 619 k-points) on 16 vCPUs (AMD EPYC), summing to 1.9 min.", "BoltzTraP2, band interpolation and Boltzmann transport, 3 runs (12 atoms): from 4 s (6 bands, 106 irreducible k-points) to 5 s (7 bands, 619 irreducible k-points) on 4 vCPUs (AMD EPYC), summing to 14 s.", "Together these used 31 vCPU-minutes."]}}